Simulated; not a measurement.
{"formula": "Sr2CaZn4Ga3", "space_group": "P-4m2", "property": "relaxed structure and formation energy", "method": {"name": "r²SCAN", "program": "dft", "known_error": "On alloys and other crystals with few anions or none in our tests, it missed measured formation enthalpies by 0.05 eV per atom and volumes by 1.5% on average. Its competing phases and elements may have used any of our builds. Put on one zero, their energies agreed within 0.13 meV per atom in nine of ten, but about one magnetic run in fifty ended in another state."}, "notes": ["A learned potential took the relaxation's first steps, and DFT finished it. No distortion of lower symmetry was looked for, except any that an order of spins or orbitals brings, so the crystal may be unstable against one.", "The hull is built from a list of measured and predicted phases of these elements, in the same method. Most of those were relaxed by a learned potential and then loosely by DFT, which in a few left the potential's cell as it was.", "The states at the Fermi level are averaged over about 0.1 eV.", "A label such as Zn1 counts that element's sites, in the structure's order.", "The formation energy is relative to fcc Sr (ferromagnetic in r²SCAN, unlike the real metal; the moments lower that metal by about 8 meV per Sr atom), fcc Ca, hcp Zn and α-Ga.", "Our list of phases has no other structure of this formula, so none was compared."], "values": {"formation_energy_eV_per_atom": -0.331, "energy_above_hull_meV_per_atom": 100, "cohesive_energy_eV_per_atom": 2.34, "band_gap_eV": 0.0, "states_at_fermi_level_per_eV_per_atom": 0.52, "unenhanced_sommerfeld_coefficient_mJ_per_K2_per_mol_of_atoms": 1.22, "density_g_per_cm3": 5.05, "volume_Å3_per_atom": 22.54, "magnetic_order": "none", "dimensions_of_bonding": 3, "is_polar": false, "nearest_neighbours_Å": {"Zn–Ga": 2.52, "Ca–Zn": 2.89, "Sr–Ga": 3.33}, "neighbours": {"Sr": "7 Ga (4 at 3.33, 2 at 3.90 and 1 at 3.97 Å), 8 Zn (4 at 3.38 and 4 at 3.40 Å) and 2 Ca at 3.90 Å", "Ca": "4 Zn at 2.89 Å, 4 Ga at 3.12 Å and 4 Sr at 3.90 Å", "Zn1 and Zn2": "4 Ga at 2.61 Å, 4 Zn at 3.12 Å and 4 Sr at 3.38 Å [distorted cuboctahedron]", "Zn3": "3 Ga (1 at 2.52 and 2 at 2.89 Å), 2 Ca at 2.89 Å and 4 Sr at 3.40 Å", "Ga1": "4 Zn at 2.89 Å, 4 Ca at 3.12 Å and 4 Sr at 3.90 Å", "Ga2": "5 Zn (1 at 2.52 and 4 at 2.61 Å) and 4 Sr at 3.33 Å"}, "lowest_mixture_of_other_formulas": [{"formula": "Ca2Zn3Ga", "space_group": "Cm", "share_of_atoms": 0.3, "formation_energy_eV_per_atom": -0.406, "structure_is_from": "the Materials Project"}, {"formula": "SrGa2", "space_group": "P6/mmm", "share_of_atoms": 0.25, "formation_energy_eV_per_atom": -0.602, "structure_is_from": "the Materials Project"}, {"formula": "SrZnGa", "space_group": "Imm2", "share_of_atoms": 0.25, "formation_energy_eV_per_atom": -0.426, "structure_is_from": "OQMD"}, {"formula": "SrZn5", "space_group": "Pnma", "share_of_atoms": 0.2, "formation_energy_eV_per_atom": -0.26, "structure_is_from": "the Materials Project"}], "energy_above_that_mixture_meV_per_atom": 100}, "structure": {"cell": {"a": 4.414, "c": 11.569}, "sites": [["Sr", "2g", 0, 0.5, 0.2784], ["Ca", "1a", 0, 0, 0], ["Zn", "1c", 0.5, 0.5, 0.5], ["Zn", "1d", 0, 0, 0.5], ["Zn", "2g", 0, 0.5, 0.839], ["Ga", "1b", 0.5, 0.5, 0], ["Ga", "2g", 0, 0.5, 0.6212]], "relaxed_in": "r²SCAN", "before_relaxation": {"source": "a calculated one from the Alexandria database", "space_group": "P-4m2", "cell": {"a": 4.465, "c": 11.689}, "sites": [["Sr", "2g", 0, 0.5, 0.2804], ["Ca", "1a", 0, 0, 0], ["Zn", "1c", 0.5, 0.5, 0.5], ["Zn", "1d", 0, 0, 0.5], ["Zn", "2g", 0, 0.5, 0.8379], ["Ga", "1b", 0.5, 0.5, 0], ["Ga", "2g", 0, 0.5, 0.6199]]}}, "notes_on_the_results": {"notes": ["No lower state came from starting with parallel spins."]}, "run_times": {"relaxation_and_ground_state": ["The learned potential PET-MAD, first guess at the structure, which DFT may not use (10 atoms): 16 s on 4 vCPUs (AMD EPYC).", "r²SCAN single point, 5 runs (10 atoms): from 14 s (144 k-points, light settings) to 35 s (384 k-points) on 4 vCPUs (Intel Xeon), summing to 2.3 min.", "r²SCAN relaxation, 2 runs (10 atoms, 5 steps): 7 s (196 k-points) and 13 s (384 k-points) on 16 vCPUs (AMD EPYC).", "r²SCAN single point with band energies (10 atoms, 196 k-points, bands at 121 k-points): 17 s on 16 vCPUs (AMD EPYC).", "Together these used 20 vCPU-minutes."]}}